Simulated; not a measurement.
{"formula": "Na2MgCoF7", "space_group": "Imma", "property": "magnetic ground state among collinear orders", "method": {"name": "r²SCAN+U (U = 2.3 eV on Co)", "program": "dft", "known_error": "On oxides and halides with a U in our tests, it told rightly whether a magnet has a net moment or is an antiferromagnet in 158 of 184, missed measured ordered moments by 0.3 μB on average, and gave an order to 10 of 11 that really have none. Its competing phases and elements may have used any of our builds. Put on one zero, their energies agreed within 0.13 meV per atom in nine of ten, but about one magnetic run in fifty ended in another state."}, "notes": ["The moments are spins alone, and a site's is that within a sphere whose radius is about 0.4 of its atom's shortest bond.", "A label such as F2 counts that element's sites, in the structure's order.", "In our tests on five chlorides and bromides, the gap in r²SCAN with a U was up to 1.5 eV too narrow. We have tested no fluoride, whose gap may be several eV too narrow."], "caution": "Some of these results are doubtful; see the notes after them.", "values": {"magnetic_order": "antiferromagnetic", "kind_of_order_is_decided_in_this_method": true, "net_moment_μB_per_formula_unit": 0.0, "site_moments_μB": {"Co": [3.18, -3.18], "F2": [0.12, -0.12], "F3": [0.09, -0.09]}, "list_of_orders": [{"order": "the ground state's order (spins opposed in all of the Co–Co pairs at 5.10 Å and all at 5.13 Å)", "energy_meV_per_magnetic_atom": -0.8}, {"order": "spins opposed in all of the Co–Co pairs at 5.10 Å and none at 5.13 Å", "energy_meV_per_magnetic_atom": -0.7}, {"order": "spins opposed in all of the Co–Co pairs at 5.10 Å and half at 5.13 Å", "energy_meV_per_magnetic_atom": -0.7}, {"order": "spins opposed in none of the Co–Co pairs at 5.10 Å and half at 5.13 Å", "energy_meV_per_magnetic_atom": -0.1}, {"order": "parallel spins", "energy_meV_per_magnetic_atom": 0}]}, "structure": {"cell": {"a": 7.167, "b": 10.204, "c": 7.337}, "sites": [["Na", "4a", 0, 0, 0], ["Na", "4c", 0.25, 0.25, 0.25], ["Mg", "4d", 0.25, 0.25, 0.75], ["Co", "4b", 0, 0, 0.5], ["F", "4e", 0, 0.25, 0.8443], ["F", "8h", 0, 0.0919, 0.2721], ["F", "16j", 0.2005, 0.1163, 0.5622]], "relaxed_in": "r²SCAN+U (U = 2.3 eV on Co)", "starting_structure": "a guess, made by putting other elements into another crystal's structure, and relaxing or resizing it with learned potentials"}, "ground_state": {"method": "r²SCAN+U", "program": "dft", "energy_above_hull_meV_per_atom": 6}, "notes_on_the_results": {"notes": ["By their coarse meshes of k-points, the list's energies can be several meV off.", "The lowest orders that were compared lie within 1 meV per magnetic atom of each other, so in this method the crystal would order only below about 10 K, if at all, unless other pairs of spins couple more strongly.", "Spins are opposed in all of the Co–Co pairs at 5.10 Å and in all at 5.13 Å. The spins form alternating (011) layers, 3.0 Å apart.", "This is the lowest state found from 12 collinear starts. The list's distances and energies, per Co, are from rougher runs with fewer k-points, on one structure close to the final one. With the two compared states relaxed and with the full k-points, this state lies 0.8 meV per Co below parallel spins. The list leaves out further states, from 0.0 up.", "The electrons with a U may settle in several states, and this is the lowest that a search found in this cell."]}}